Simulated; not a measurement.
{"formula": "SrZnSi", "space_group": "P6_3/mmc", "property": "orbital make-up of the electronic states", "method": {"name": "r²SCAN, with Löwdin's projections of the states", "program": "our DFT code", "known_error": "In our tests on 61 crystals, our DFT code and VASP agreed within 0.05 eV on a centre and 1 point on a share nine times in ten, but another choice of orbitals often changes a share by 10 to 60% of itself, and typically moves a centre by 0.1 eV, or by 0.3 for an early metal's d and 0.7 for a metal's p."}, "notes": ["Our DFT code projects the states on free atoms' orbitals, made orthogonal by Löwdin's method, and our own script averages over energy, so counts and shares are approximate.", "A shell's centre is the mean energy of the middle 80% of its filled states, over all its element's atoms, and its marks are the means around their 10% and 90% points. Its count includes its share of the bonds, so a formally empty shell has one too.", "In our tests against measurement (in arXiv:1505.05245 and arXiv:2007.11150), r²SCAN put the d states of Zn and Cd 1.6 to 3.2 eV too high.", "Energies are from the Fermi level, and states are counted down to −17 eV. A shell may have gaps between its marks, so its centre is a mean and needn't be a level. Weight in a distant band can pull a mark far out, and the centre too.", "Densities of states are of both spins, and are converged to about 5%, except beside narrow peaks and in dips. Those at the Fermi level are averaged over about 0.1 eV, so beside a steep edge they take in its tail.", "The rest of the states lies in shells that aren't named, such as most elements' outer s, or in no orbital, as between the atoms. Most metals' empty p shells aren't projected on, so their neighbours' counts and shares take in part of that weight.", "The empty d shell of Sr is projected on for the shares, and not for the counts.", "The d shell of Sr is wide enough to take in part of the neighbours' states, so its weight at the Fermi level can be too high."], "caution": "The crystal's structure or ground state is in some doubt; see the notes after the results.", "values": {"filled_shells": {"Zn 3d": {"electrons_per_atom": 10.0, "centre_eV": -7.6, "lower_mark_eV": -7.9, "upper_mark_eV": -7.3}, "Si 3p": {"electrons_per_atom": 4.2, "centre_eV": -2.07, "lower_mark_eV": -5.0, "upper_mark_eV": -0.9}}, "states_at_the_fermi_level_per_eV_per_atom": 0.17, "mean_states_per_eV_per_atom_in_ranges_from_the_fermi_level": {"−1.5 to 0 eV": 0.48, "−0.3 to 0 eV": 0.11, "0 to 0.3 eV": 0.26, "0 to 1.5 eV": 0.37}, "shares_at_the_fermi_level_percent": {"Sr 4d": 54, "Si 3p": 25, "Zn 3d": 1, "the rest": 20}, "states_at_the_fermi_level_per_eV_per_atom_of_its_element": {"Sr 4d": 0.28, "Zn 3d": 0.005, "Si 3p": 0.13}}, "structure": {"cell": {"a": 4.274, "c": 9.037}, "sites": [["Sr", "2a", 0, 0, 0], ["Zn", "2c", "1/3", "2/3", 0.25], ["Si", "2d", "1/3", "2/3", 0.75]], "relaxed_in": "r²SCAN", "starting_structure": "a calculated one from the Materials Project"}, "ground_state": {"method": "r²SCAN", "program": "our DFT code", "energy_above_hull_meV_per_atom": 0, "magnetic_order": "none"}, "notes_on_the_results": {"notes": ["Within 1.5 eV of the Fermi level the density of states, per eV and atom and averaged over about 0.1 eV, is highest (1.26) at −1.10 eV. It stays above half of that from −1.63 to −0.93 eV. Within 1.5 eV of the Fermi level it is lowest (0.099) at −0.15 eV.", "The remaining notes are on the crystal's structure and ground state.", "Learned potentials relaxed some other structures of this formula and put them higher, and DFT didn't calculate them, so one may still be lower."]}, "run_times": {"this_property": ["Our DFT code, r²SCAN single point with density of states, 2 runs (6 atoms, 400 k-points, 2,592-point k-mesh for the density of states): 24 to 26 s each on 4 vCPUs (Intel Xeon).", "Of these, the runs added for the analysis of the shells used 1.7 vCPU-minutes.", "Of these, the runs added for the analysis of the Fermi level used 96 vCPU-seconds."]}}